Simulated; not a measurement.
{"formula": "Ba2InGa3Al4", "space_group": "P-4m2", "property": "surface energy and work function", "of": {"face": "(0 0 1)", "terminations": ["Ga, with 2 Al at 1.41 Å beneath it as cut", "Ba, with Al at 1.31 Å beneath it as cut"]}, "method": {"name": "r²SCAN on a slab", "program": "dft", "known_error": "In our r²SCAN tests, work functions were 0.2 eV too low on average and up to 0.7 (37 faces of 16 crystals), and five elements' mean surface energies within 21% of measurement; compounds' are untested."}, "notes": ["The surface stress is rough: in our test on one face of a metal, it went from 0.8 to 1.9 N/m with the mesh and the thickness.", "The cut breaks 18.8 Ba–Al (3.57 Å), 18.8 Ba–Ga (3.52 Å) and 4.7 Ga–Al (2.62 Å) bonds per nm², for the two new faces together.", "The slab's two sides differ, so its energy and stress are their means, and any pair of numbers is in the order of the terminations.", "The slab is bare and stoichiometric. A learned potential (PET-OMat) chose its cut and starting positions, from which r²SCAN relaxed it, with its middle held. A reconstruction may have been missed, and no other thickness was tried."], "values": {"mean_surface_energy_J_per_m2": 1.03, "work_function_eV": [4.33, 1.95], "mean_tensile_surface_stress_averaged_over_directions_N_per_m": 0.3, "outer_atoms_move_out_from_slab_middle_A": [{"Ga": -0.21}, {"Ba": -0.12}]}, "structure": {"cell": {"a": 4.612, "c": 11.104}, "sites": [["Ba", "2g", 0, 0.5, 0.2544], ["In", "1a", 0, 0, 0], ["Ga", "1b", 0.5, 0.5, 0], ["Ga", "2g", 0, 0.5, 0.6272], ["Al", "1c", 0.5, 0.5, 0.5], ["Al", "1d", 0, 0, 0.5], ["Al", "2g", 0, 0.5, 0.8635]], "relaxed_in": "r²SCAN", "starting_structure": "a calculated one from the Alexandria database", "slab": {"atoms": 10, "thickness_A": 11.1, "surface_cell": {"a": 4.61, "b": 4.61, "gamma": 90.0}}}, "ground_state": {"method": "r²SCAN", "program": "dft", "energy_above_hull_meV_per_atom": 25, "magnetic_order": "none"}, "notes_on_the_results": {"notes": ["Another cut of this face gives 0.99 J/m², as the mean of its two sides."]}, "run_times": {"this_property": ["The learned potential PET-OMat, first guess at the structure, which DFT may not use (10 atoms): 8 s on 4 vCPUs (Intel Xeon).", "The learned potential PET-OMat, screening and relaxations of candidate slabs, 3 runs (at most 112 atoms): from 40 s (1 face) to 5.2 min (13 faces) on 16 vCPUs (AMD EPYC), summing to 6.6 min.", "r²SCAN relaxation in a fixed cell, 4 runs (cell with vacuum): from 20 s (10 atoms, 64 k-points, 4 steps) to 2.4 min (40 atoms, 18 k-points, 6 steps) on 16 vCPUs (Intel Xeon), summing to 4.4 min.", "r²SCAN single point, 7 runs: from 16 s (10 atoms, 864 k-points) to 88 s (40 atoms, 45 k-points, cell with vacuum) on 16 vCPUs (Intel Xeon), summing to 6.3 min.", "r²SCAN single point (10 atoms, 144 k-points, cell with vacuum): 60 s on 4 vCPUs (Intel Xeon).", "Together these used 4.7 vCPU-hours.", "These runs were for 4 cuts of its faces together."]}}